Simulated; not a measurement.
{"formula": "LaYCo2Si4", "space_group": "Amm2", "property": "electric field gradients and quadrupole couplings", "method": {"name": "r²SCAN", "program": "dft", "known_error": "In our tests on 74 crystals, none a known magnet or with a U, 83 quadrupole couplings lay typically 10% from the measured ones, but small ones can be far off, and in four salts with nearly degenerate d orbitals Fe's Mössbauer splittings were mostly 1.6 to 3 times too large."}, "notes": ["The gradients are for atoms at rest. Vzz is the tensor's principal value of largest size. A coupling is the size of eQVzz/h, for the isotope's tabulated quadrupole moment Q (Stone, IAEA, INDC(NDS)-0833, 2021). A site's number counts its element's sites in the structure's order.", "The gradients are those of the magnetic state, whose order, uneven filling of the orbitals or slight distortion can give a site a gradient or an asymmetry that the structure's symmetry forbids. Where it makes a site's atoms differ, the largest is given. An NQR line leaves out the hyperfine field of that order, which would split it.", "The remaining notes are on the crystal's structure and ground state.", "r²SCAN puts the magnetic metals Cr, Fe and Co too low in energy beside many of their compounds, so one that has been made can seem unstable, most of all where that element is among its competing phases."], "caution": "Some of these results are doubtful; see the notes after them.", "structure": {"cell": {"a": 4.024, "b": 4.126, "c": 16.39}, "sites": [["La", "2a", 0, 0, 0], ["Y", "2b", 0.5, 0, 0.2169], ["Co", "2a", 0, 0, 0.7878], ["Co", "2b", 0.5, 0, 0.4271], ["Si", "2a", 0, 0, 0.3545], ["Si", "2a", 0, 0, 0.6537], ["Si", "2b", 0.5, 0, 0.5681], ["Si", "2b", 0.5, 0, 0.8543]], "relaxed_in": "r²SCAN", "starting_structure": "a calculated one from the Open Quantum Materials Database"}, "values": {"sites": {"La": {"Vzz_1e21_V_per_m2": 5.14, "asymmetry": 0.54, "isotope": "139La", "quadrupole_coupling_size_MHz": 25.6, "highest_NQR_line_MHz": 5.32}, "Y": {"Vzz_1e21_V_per_m2": 2.36, "asymmetry": 0.37}, "Co1": {"Vzz_1e21_V_per_m2": 0.89, "asymmetry": 0.43, "Vzz_axis": "along b", "isotope": "59Co", "quadrupole_coupling_size_MHz": 9.02, "highest_NQR_line_MHz": 1.9}, "Co2": {"Vzz_1e21_V_per_m2": 0.86, "asymmetry": 0.8, "Vzz_axis": "along b", "isotope": "59Co", "quadrupole_coupling_size_MHz": 8.7, "highest_NQR_line_MHz": 1.74}, "Si1": {"Vzz_1e21_V_per_m2": -2.69, "asymmetry": 0.09}, "Si2": {"Vzz_1e21_V_per_m2": 2.97, "asymmetry": 0.77}, "Si3": {"Vzz_1e21_V_per_m2": 2.49, "asymmetry": 0.01}, "Si4": {"Vzz_1e21_V_per_m2": 2.86, "asymmetry": 0.85}}}, "ground_state": {"method": "r²SCAN", "program": "dft", "energy_above_hull_meV_per_atom": 32, "magnetic_order": "antiferromagnetic", "kind_of_order_is_decided_in_this_method": false}, "notes_on_the_results": {"notes": ["At Co1, a coarser mesh of k-points changes the gradient by 9%.", "At Co2, a coarser mesh of k-points changes the gradient by 9%.", "By Löwdin's projections, Co1's d orbitals hold 8.07 electrons, and dxy + dx²−y² − (dxz + dyz)/2 − dz² is +0.02, with z along the axis of Vzz; Co2's d orbitals hold 8.01 electrons, and dxy + dx²−y² − (dxz + dyz)/2 − dz² is +0.01, with z along the axis of Vzz. These counts move charge from anions to cations, so they compare only between sites with like neighbours, and to about 0.03 electron. A positive imbalance makes Vzz more positive, but uneven p orbitals, which aren't counted, often outweigh it.", "At La, Y, Si1, Si2, Si3 and Si4, a coarser mesh of k-points may change the gradient by up to a quarter, or by 0.04 × 10²¹ V/m² where it is small.", "Where the asymmetry is near 1, Vzz's sign and axis say little.", "The remaining notes are on the crystal's structure and ground state.", "The magnetic order is undecided, since the lowest states are too close to rank with confidence. DFT often gives a metal weak moments that the real one lacks, so this one's may not be real."]}, "run_times": {"this_property": ["r²SCAN single point with electric field gradients, 2 runs (16 atoms, spin-polarised): 2.0 min (360 k-points) and 3.7 min (720 k-points) on 16 vCPUs (AMD EPYC).", "r²SCAN single point (16 atoms, 384 k-points, spin-polarised): 2.7 min on 16 vCPUs (AMD EPYC).", "Together these used 2.3 vCPU-hours."]}}